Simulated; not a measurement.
{"formula": "B3AsO6", "space_group": "C2", "property": "phonon spectrum", "method": {"name": "harmonic phonons by finite displacements in r²SCAN", "program": "The DFT code for the forces and phonopy 4.13 for the dynamical matrices, with our own scripts for the force constants, their interpolation and the sums", "known_error": "In our tests of r²SCAN on insulators without moments, the highest optical frequency at Γ, without any longitudinal shift, was typically 1.3% from the measured one (91 crystals) and the entropy at 298 K 1.2% (62), with nine in ten within about 6 and 4%, but one soft polar mode was 30% too low. Those tests had phonopy's usual interpolation, and not this one, which hasn't been tested against measurement. It's least sure for the softest sound waves, which it can make too stiff or too soft, and so for the displacements, above all in layers, chains or molecules."}, "notes": ["The force constants are from frozen waves at 14 distinct wavevectors, on a superlattice that is at least 12 Å across.", "The LO–TO splitting is from Born charges and ε∞ found by perturbation theory with r²SCAN.", "The optical frequencies at Γ are without the shift of the longitudinal modes.", "The sums over the modes are given whether or not the crystal survives to each temperature, and leave out anharmonicity and thermal expansion.", "An instability between the calculated wavevectors could be missed, as could a weak one to a uniform strain.", "The Debye temperature is that of a Debye spectrum with the same mean frequency, and can lie far from the usual one, which rests on the sound waves.", "Wavevectors q are in the reciprocal axes of the conventional cell.", "The remaining notes are on the crystal's structure and ground state.", "The gap in r²SCAN is typically 20 to 30% too narrow, by our tests."], "structure": {"cell": {"a": 6.969, "b": 5.096, "c": 6.286, "beta": 105.82}, "sites": [["B", "2a", 0, 0, 0], ["B", "4c", 0.2457, 0.8395, 0.797], ["As", "2b", 0, 0.2132, 0.5], ["O", "4c", 0.0913, 0.1767, 0.1933], ["O", "4c", 0.1522, 0.8361, 0.9561], ["O", "4c", 0.1929, 0.9848, 0.6058]], "relaxed_in": "r²SCAN", "starting_structure": "a calculated one from the Alexandria database"}, "values": {"has_imaginary_modes": false, "highest_frequency_cm-1": 1541, "optical_frequencies_at_gamma_cm-1": [102, 126, 208, 223, 234, 280, 310, 332, 388, 415, 504, 614, 633, 636, 669, 708, 722, 734, 814, 944, 955, 1088, 1126, 1209, 1231, 1396, 1486], "highest_longitudinal_frequency_at_gamma_cm-1": 1541, "frequencies_at_zone_boundary_cm-1": {"q = (1, 0, 0)": [34, 59, 107, 172, 201, 212, 234, 287, 290, 325, 374, 504, 529, 529, 537, 540, 620, 620, 634, 666, 816, 821, 926, 943, 1109, 1201, 1217, 1328, 1438, 1502], "q = (1/2, 1/2, 0)": [47, 79, 91, 151, 182, 197, 233, 246, 290, 324, 355, 384, 514, 524, 535, 597, 640, 653, 679, 726, 748, 831, 922, 972, 1090, 1182, 1222, 1312, 1415, 1493], "q = (1, 0, 1/2)": [57, 96, 127, 140, 147, 195, 218, 287, 342, 346, 353, 513, 520, 535, 537, 548, 601, 636, 654, 660, 791, 820, 906, 970, 1106, 1203, 1241, 1294, 1438, 1504], "q = (1/2, 1/2, 1/2)": [63, 96, 119, 134, 181, 198, 231, 263, 291, 333, 355, 379, 519, 520, 543, 615, 634, 657, 683, 693, 736, 839, 942, 987, 1085, 1184, 1212, 1277, 1430, 1502], "q = (0, 0, 1/2)": [66, 74, 115, 141, 159, 207, 224, 238, 305, 310, 326, 379, 411, 534, 594, 639, 640, 676, 699, 729, 741, 903, 940, 961, 1084, 1133, 1223, 1237, 1487, 1510]}, "dispersion_cm-1": {"(ζ, 0, 0)": {"ζ = 0": [0, 0, 0, 126, 129, 207, 225, 235, 280, 310, 332, 388, 415, 521, 614, 634, 636, 676, 708, 734, 774, 823, 944, 973, 1088, 1132, 1231, 1308, 1439, 1486], "ζ = 1/2": [71, 85, 111, 133, 170, 198, 221, 267, 297, 326, 364, 379, 440, 524, 586, 631, 634, 651, 666, 702, 794, 835, 915, 962, 1095, 1178, 1223, 1321, 1422, 1507], "ζ = 1": [34, 59, 107, 172, 201, 212, 234, 287, 290, 325, 374, 504, 529, 529, 537, 540, 620, 620, 634, 666, 816, 821, 926, 943, 1109, 1201, 1217, 1328, 1438, 1502]}, "(0, ζ, 0)": {"ζ = 0": [0, 0, 0, 102, 126, 208, 223, 234, 280, 316, 332, 389, 418, 504, 625, 633, 642, 669, 708, 722, 766, 814, 955, 981, 1099, 1126, 1209, 1332, 1396, 1490], "ζ = 1/2": [50, 80, 119, 127, 167, 210, 219, 277, 278, 317, 377, 386, 453, 510, 596, 610, 635, 639, 671, 707, 804, 805, 945, 945, 1111, 1169, 1212, 1333, 1412, 1486], "ζ = 1": [34, 59, 107, 172, 201, 212, 234, 287, 290, 325, 374, 504, 529, 529, 537, 540, 620, 620, 634, 666, 816, 821, 926, 943, 1109, 1201, 1217, 1328, 1438, 1502]}, "(0, 0, ζ)": {"ζ = 0": [0, 0, 0, 126, 186, 207, 234, 257, 280, 310, 334, 388, 415, 519, 614, 634, 636, 673, 708, 734, 736, 900, 944, 955, 1088, 1131, 1228, 1231, 1486, 1511], "ζ = 1/4*": [39, 55, 93, 121, 183, 204, 220, 252, 294, 313, 328, 384, 413, 526, 604, 636, 639, 674, 704, 731, 739, 901, 942, 958, 1086, 1132, 1224, 1235, 1486, 1511], "ζ = 1/2": [66, 74, 115, 141, 159, 207, 224, 238, 305, 310, 326, 379, 411, 534, 594, 639, 640, 676, 699, 729, 741, 903, 940, 961, 1084, 1133, 1223, 1237, 1487, 1510]}}, "density_of_states": {"bin_width_cm-1": 100, "percent_of_modes": [7, 11, 10, 11, 3, 8, 14, 5, 4, 7, 2, 4, 5, 2, 5, 2]}, "mean_frequency_cm-1": 623, "mean_frequency_by_element_cm-1": {"B": 889, "As": 216, "O": 558}, "debye_temperature_of_the_mean_frequency_K": 1196, "widest_gap_cm-1": 97, "branch_groups": [{"branches": 24, "range_cm-1": [0, 987], "kinetic_energy_percent": {"O": 65, "B": 23, "As": 12}}, {"branches": 1, "range_cm-1": [1084, 1112], "kinetic_energy_percent": {"O": 74, "B": 26}}, {"branches": 3, "range_cm-1": [1126, 1341], "kinetic_energy_percent": {"B": 64, "O": 36}}, {"branches": 2, "range_cm-1": [1396, 1541], "kinetic_energy_percent": {"B": 69, "O": 31}}], "zero_point_energy_meV_per_atom": 115.9, "vibrational_free_energy_meV_per_atom": {"50 K": 116, "100 K": 115, "200 K": 108, "298 K": 97, "600 K": 36, "1000 K": -93}, "vibrational_entropy_J_per_K_mol_atoms": {"50 K": 1.0, "100 K": 3.5, "200 K": 8.6, "298 K": 13.3, "600 K": 25.2, "1000 K": 36.2}, "isochoric_heat_capacity_J_per_K_mol_atoms": {"50 K": 2.1, "100 K": 5.1, "200 K": 10.0, "298 K": 13.7, "600 K": 20.0, "1000 K": 22.8}, "isochoric_specific_heat_at_298_K_J_per_g_K": 0.675, "mean_on_site_force_constant_N_per_m": {"B": 606, "As": 348, "O": 421}, "rms_displacement_along_one_axis_at_298_K_Å": {"B": 0.083, "As": 0.089, "O": 0.107}, "rms_displacement_along_one_axis_at_0_K_Å": {"B": 0.053, "As": 0.041, "O": 0.059}, "rms_displacement_by_axis_at_298_K_Å": {"B": {"a": 0.075, "b": 0.095, "c": 0.074}, "As": {"a": 0.082, "b": 0.08, "c": 0.108}, "O": {"a": 0.098, "b": 0.126, "c": 0.083}}}, "ground_state": {"method": "r²SCAN", "program": "dft", "energy_above_hull_meV_per_atom": 8, "magnetic_order": "none"}, "notes_on_the_results": {"notes": ["For the interpolation, each force constant, apart from the dipoles' part, which is summed by Ewald's method, is shared among its pair's periodic images, with weights that fall as the seventh power of their distance, and the shares are then adjusted to meet Born and Huang's conditions of rotational invariance and zero stress. That leaves the modes at the superlattice's own wavevectors as they were calculated.", "The zone's boundary is listed only where a wave doubles the cell. The softest mode there has 82% of its kinetic energy on O and 15% on As. O moves furthest.", "The dispersion's lines are in the reciprocal axes of the conventional cell, and run from Γ up to the wave that doubles the primitive cell. A point with * is interpolated, which is least sure for the lowest branches, and can make a real mode imaginary, or an imaginary one real. At ζ = 0 the longitudinal modes have their shift for that direction."]}, "run_times": {"this_property": ["r²SCAN single point, 141 runs: from 8 s (10 atoms, 128 k-points) to 43 s (20 atoms, 64 k-points) on 4 vCPUs, summing to 56 min.", "r²SCAN single point, 181 runs (40 atoms, 32 k-points): 8 to 23 s each on 16 vCPUs, summing to 39 min.", "r²SCAN DFPT permittivity and Born charges with their ground state (10 atoms, 96 k-points, further k-points of its own for the field's response): 8 s on 16 vCPUs (AMD EPYC).", "phonopy, phonon spectrum and thermal properties from given force constants (10 atoms): 4 s on 4 vCPUs (Intel Xeon).", "phonopy, phonon spectrum and thermal properties from given force constants (10 atoms): 20 s on 1 vCPU (Intel Xeon).", "phonopy, phonon density of states from given force constants (10 atoms): 8 s on 1 vCPU (Intel Xeon).", "phonopy, phonon dispersion from given force constants (10 atoms): 1 s on 1 vCPU (Intel Xeon).", "Together these used 14 vCPU-hours."]}}